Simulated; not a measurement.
{"film": "amorphous In–Ga oxide (In:Ga = 1:5)", "defect": "an added O₂ molecule", "series": "O₂ molecules in amorphous In–Ga oxide (In:Ga = 1:5), from site to site", "method": "Plane-wave PAW DFT in our DFT code, at the one k-point (¼, ¼, ¼) and at the film's own fixed lattice. r²SCAN found the structures, with the middle of a smooth cutoff at 330 eV in the searches and then at 540 eV. HSE06, DD-PBE0 and HISS are single points at those structures, at 510 eV. DD-PBE0 has 1/ε∞ = 0.298 of exact exchange, by the film's calculated ε∞, and HISS is a double range-separated hybrid. An even number of electrons was relaxed without spin, and then tested for a lower magnetic state in r²SCAN, but not in the hybrids. \"HSE06, relaxed\" is no single point, but has each structure converged again in HSE06. At each charge DFT relaxed starting structures about the site. Where a first round of those gave a form of the wanted sort, with an even number of electrons, a learned potential proposed more. The lowest form of that sort was taken, which needn't be the lowest in the cell. Where hops were searched, it then settled, step by step, into any lower minimum that it reaches with its charge kept, either over less than 0.2 eV or, if that minimum is no hop away, by a way no higher than its lowest hop. The film wasn't annealed about it. The two added O stay bonded: as a molecule at 0, a superoxide at −1 and a peroxide at −2. Unlike other even forms, the molecule was relaxed with spin, as a triplet, and has to keep at least 1.4 of its spin of 2 on its own atoms. Two separate added O may lie lower, and so may the charge −4, as two oxide ions. The first starts lay within about 3.5 Å of the chosen O, and were followed wherever they relaxed to. No dispersion correction was added, which would lower a molecule's energy in the film. Its turning and rattling are treated as harmonic vibrations, which is crude in a wide void. A formation energy has the Fermi level at the same method's conduction edge, counts O from ½O₂ at rest, and has Kumagai and Oba's correction for a charge's images. A level (q/q′) is the Fermi level at which those charges' lowest forms tie. Unless they say otherwise, levels are counted from the same method's conduction edge in the perfect cell, with its atoms at rest, so a positive one is in the band. The valence edge is that cell's highest filled level, and a level under it means that the holes would rather be in the band. Two charges' forms may lie at different places, and what is calculated from both then includes the energy of that move. The edges are from a 2×2×2 mesh through Γ. Electrons that spread over more than a quarter of the atoms are the band's, and give no value. Atoms' charges and spins, lengths and harmonic wavenumbers are r²SCAN's, the last with all but the defect's own atoms held. A free energy adds the ideal gases, those atoms' modes and an O₂'s spin states, less the chosen O's three modes for each O of the film that those atoms include or replace, and no other change in the film's vibrations or edges. To see whether the glass itself had relaxed, each of r²SCAN's forms was undone and relaxed, which can miss a gain. A form one hop away wasn't, and may include one. It's the end of a hop that was recorded, and others may end lower. In, Ga and Zn count as bonded to O, F or N within 2.65, 2.35 and 2.5 Å, and to Cl within 0.35 more. Two anions are bonded within 2.1 Å, or 2.3 with Cl. A metal's count of O leaves out an added O₂. Its bond to O is broken or made if it passes that length by 0.15 Å on both sides. Coordinates are in Å from the middle of the defect's anions, or from the O that has most of a lone hole, as are a form's distances to the chosen site and to other forms. The film's change leaves out any atom that is added or taken out, with its bonds.", "film's_making": "The film is modelled by 8 cubic, periodic and stoichiometric cells of 180 atoms, with no surface and no hydrogen of their own. A learned potential cooled each from a melt, at 10 K/ps from 1,900 to 700 K, at no pressure. r²SCAN relaxed the cells to zero pressure, though a cube keeps a shear stress of about 1 GPa, and aged them: it put a vacancy (neutral, and +2) or a proton at each O, or a hydride beside each metal atom, relaxed, undid that and relaxed again, and kept any form that was over 0.04 eV lower with no O–O or metal–metal bond. A wider search can still find lower ones. A sputtered or ALD film isn't made so, and its structure may differ.", "known_errors": "At 30 sites of ten such defects in three compositions, r²SCAN's search was repeated with up to twice the starts and other random shakes. Of their 55 forms, 51 kept their energy within 0.05 eV. The other four differed by 0.3 to 0.5 eV (20 to 35% of r²SCAN's mean gap), two each way, so a search can miss a lower form. In cells four times as large, relaxed again in r²SCAN at the lower cutoff and with no new search, 55 formation energies moved by 0.13 eV, and 39 levels by 0.12 (root mean squares; both about 9% of that gap). Those of charged added O, of two holes and of two trapped electrons moved by up to 0.5. At the same structures, 16 r²SCAN levels differed in VASP by 0.04 eV, and 47 formation energies by 0.08 (root mean squares; 3 and 6% of that gap). From each method's conduction edge, 27 two-electron levels of added O, and of N, F or Cl in an O's place, lay on average 0.60 eV higher in r²SCAN than in the RPA with G₀W₀'s edge, and 0.42 higher in HSE06 (20 and 14% of G₀W₀'s gap). DD-PBE0's and HISS's differed from the RPA's by 2 and 4% of it (root mean squares).", "lab_check": "No energy or level of this defect in an amorphous film was compared with a measurement, so those and their trends with composition are unchecked. We found no sound measured energy of a peroxide of In, Ga or Zn. In crystals, the enthalpies of making Li₂O₂, SrO₂ and BaO₂ from their metals' oxides and O₂ were compared with measured ones, at 298 K and with r²SCAN's harmonic modes. HSE06's were too high by 0.29 eV for each added O (a root mean square; 49% of their size), which misses our bar of 0.2 eV, DD-PBE0's by 49%, HISS's by 41% and r²SCAN's by 27%. HSE06's changes between metals were off by 17% of the measured changes, within our bar of 50%. HSE06's gap of amorphous InGaZnO₄ is 21% under measured ones, and DD-PBE0's and HISS's are 8 to 9% over.", "cell": {"atoms": "In12 Ga60 O108", "side_Å": 12.94, "film's_density_g/cm³": 5.5}, "site": "cell 7, site 156, an O that was chosen beside its cell's widest void", "cell's_gap_eV": {"r²SCAN": 2.04, "HSE06": 3.14, "DD-PBE0": 4.32, "HISS": 4.13, "HSE06, relaxed": 3.17}, "calculated_static_permittivity_in_the_correction": 11.8, "charges": [{"charge": "0", "starting_structures": "28, of which 1 shared their charge with a band, or had another spin on the molecule", "it_is": "a triplet O₂ molecule", "bonds": ["O–O at 1.212 Å"], "its_anions": [{"atom": "O", "its_metals_(and_how_many_O_each_has)": "none", "Bader_charge_e": -0.01, "spin": 0.95}, {"atom": "O", "its_metals_(and_how_many_O_each_has)": "none", "Bader_charge_e": -0.12, "spin": 0.86}], "from_the_chosen_site_Å": 2.92, "film's_change": {"furthest_move": "Ga by 0.14 Å"}, "atoms_within_3.5_Å_xyz": "O 0.18 0.57 0.11; O -0.18 -0.57 -0.11; O -2.56 0.18 -0.66; Ga -2.40 0.20 1.23; Ga 0.83 -1.47 -2.24; O 1.83 0.13 -2.18; O 1.27 -1.30 2.19; O -1.41 1.52 1.97; O 1.59 -2.30 -0.80; O 2.49 1.46 0.79; O 0.53 2.66 -1.33; Ga 2.01 0.34 2.33; O -2.08 -1.48 1.88; Ga 1.36 -2.72 0.95; O -0.75 -0.81 -3.00; Ga 3.16 0.62 -0.92; O -1.57 -2.68 -1.29; Ga -2.40 -1.14 -2.10", "its_own_atoms'_wavenumbers_cm⁻¹": [1540, 253, 204, 164, 151, 132], "formation_energy_eV": {"r²SCAN": 0.78, "HSE06": 1.22, "DD-PBE0": 1.2, "HISS": 1.16, "HSE06, relaxed": 1.22}, "to_add_for_a_free_energy_eV": {"against": "0.2 bar of O₂", "100 °C": 0.66, "250 °C": 0.9}}, {"charge": "−1", "starting_structures": "14, of which 1 shared their charge with a band, or had another spin on the molecule", "it_is": "a superoxide ion", "bonds": ["O–O at 1.314 Å"], "its_anions": [{"atom": "O", "its_metals_(and_how_many_O_each_has)": "In at 2.18 Å (5 O)", "Bader_charge_e": -0.39, "spin": 0.44}, {"atom": "O", "its_metals_(and_how_many_O_each_has)": "In at 2.18 Å (4 O)", "Bader_charge_e": -0.38, "spin": 0.45}], "from_the_chosen_site_Å": 4.56, "film's_change": {"furthest_move": "Ga by 1.04 Å", "move_over_0.5_Å": "2 Ga, 1 In and 3 O", "bonds_broken": "1 In–O and 2 Ga–O", "bonds_made": "1 In–O and 2 Ga–O"}, "atoms_within_3.5_Å_xyz": "O -0.38 -0.50 0.19; O 0.38 0.50 -0.19; In -1.97 -0.77 -1.27; In 0.58 1.96 1.43; O -0.50 0.02 -2.68; O 1.71 -1.46 1.58; O -2.58 0.95 -0.13; Ga 0.73 -2.73 0.66; Ga 0.97 1.02 -2.65; O -0.21 0.71 2.92; O -0.98 -2.93 -0.07; O -0.68 3.04 0.01; O 2.23 1.72 -1.53; O 2.66 1.59 1.17", "its_own_atoms'_wavenumbers_cm⁻¹": [1204, 479, 394, 232, 199, 157], "highest_filled_Kohn–Sham_level,_where_it's_over_the_valence_edge_and_lies_at_the_defect,_from_the_conduction_edge_eV": {"r²SCAN": -1.35, "HSE06": -2.58, "DD-PBE0": -3.8, "HISS": -3.67, "HSE06, relaxed": -2.47}, "formation_energy_eV": {"r²SCAN": 0.07, "HSE06": 0.28, "DD-PBE0": -0.24, "HISS": -0.25, "HSE06, relaxed": 0.23}, "of_which_the_images'_correction_in_r²SCAN_eV": 0.07, "to_add_for_a_free_energy_eV": {"against": "0.2 bar of O₂"}}, {"charge": "−2", "starting_structures": "40", "it_is": "a peroxide ion", "bonds": ["O–O at 1.513 Å"], "its_anions": [{"atom": "O", "its_metals_(and_how_many_O_each_has)": "In at 2.12 Å (4 O), In at 2.22 Å (4 O)", "Bader_charge_e": -0.72}, {"atom": "O", "its_metals_(and_how_many_O_each_has)": "Ga at 1.92 Å (4 O), In at 2.55 Å (4 O)", "Bader_charge_e": -0.72}], "from_the_chosen_site_Å": 3.23, "film's_change": {"furthest_move": "O by 1.51 Å", "move_over_0.5_Å": "5 O, 1 In and 3 Ga", "bonds_broken": "3 In–O and 4 Ga–O", "bonds_made": "1 In–O and 3 Ga–O"}, "its_own_atoms'_wavenumbers_cm⁻¹": [836, 559, 494, 334, 274, 172], "highest_filled_Kohn–Sham_level,_where_it's_over_the_valence_edge_and_lies_at_the_defect,_from_the_conduction_edge_eV": {"r²SCAN": -1.13, "HSE06": -2.3, "DD-PBE0": -3.51, "HISS": -3.37, "HSE06, relaxed": -2.23}, "formation_energy_eV": {"r²SCAN": -0.35, "HSE06": -0.29, "DD-PBE0": -1.28, "HISS": -1.17, "HSE06, relaxed": -0.37}, "of_which_the_images'_correction_in_r²SCAN_eV": 0.34, "to_add_for_a_free_energy_eV": {"against": "0.2 bar of O₂"}}], "between_the_charges'_forms_in_r²SCAN_Å": {"0 and −1": 4.7, "0 and −2": 3.7, "−1 and −2": 1.5}, "levels_from_the_conduction_edge_eV": {"(0/−2)": {"r²SCAN": -0.56, "HSE06": -0.76, "DD-PBE0": -1.24, "HISS": -1.16, "HSE06, relaxed": -0.79}, "(0/−1)": {"r²SCAN": -0.71, "HSE06": -0.94, "DD-PBE0": -1.44, "HISS": -1.41, "HSE06, relaxed": -0.98}, "(−1/−2)": {"r²SCAN": -0.42, "HSE06": -0.57, "DD-PBE0": -1.05, "HISS": -0.92, "HSE06, relaxed": -0.6}}, "correlation_energy_U,_the_second_electron's_level_less_the_first's_eV": {"r²SCAN": 0.3, "HSE06": 0.37, "DD-PBE0": 0.39, "HISS": 0.49, "HSE06, relaxed": 0.38}, "stablest_of_these_charges_at_the_conduction_edge,_before_any_hop": {"r²SCAN": "−2", "HSE06": "−2", "DD-PBE0": "−2", "HISS": "−2", "HSE06, relaxed": "−2"}, "those_methods_agree_on_it": true, "notes": ["At charge −1, the film doesn't go back once the defect is undone, but in r²SCAN stays 0.09 eV over where it began.", "At charge −2, the film doesn't go back once the defect is undone, but in r²SCAN stays 0.09 eV over where it began."], "note_on_the_runs": "A run of rough relaxations has up to four, with the time of all and the steps of the longest.", "run_times": ["rough r²SCAN relaxations of a search, in our DFT code, 7 runs (182 atoms): 550 to 4,256 s each on 8 vCPUs (AMD EPYC, Intel Xeon).", "rough r²SCAN relaxations of a search, in our DFT code, 30 runs (180 to 182 atoms): 105 to 3,212 s each on 4 vCPUs (AMD EPYC, Intel Xeon).", "relaxations with a learned potential, and not DFT, 2 runs (182 atoms): 7 to 8 s each on one shared H100.", "r²SCAN relaxation and single point, in our DFT code (182 atoms): 715 s on 16 vCPUs (AMD EPYC).", "single points in HSE06, DD-PBE0, HISS, with the search for lower states, in our DFT code, 3 runs (182 atoms): 63 to 253 s each on one H100.", "HSE06 relaxation and single point, in our DFT code, 3 runs (182 atoms): 24 to 59 s each on one H100.", "r²SCAN force constants by finite differences, in our DFT code, 4 runs (180 to 182 atoms): 350 to 927 s each on 8 vCPUs (AMD EPYC, Intel Xeon).", "r²SCAN relaxation and single point, in our DFT code, 4 runs (180 to 182 atoms): 174 to 657 s each on 8 vCPUs (AMD EPYC, Intel Xeon).", "the molecule O₂ in each method, in our DFT code (2 atoms): 52 s on one H200.", "rough r²SCAN relaxations of a search, in our DFT code (180 atoms): 9 s on one H200.", "r²SCAN relaxation and single point, in our DFT code (180 atoms): 15 s on one H200.", "single points in HSE06, DD-PBE0, HISS, with the search for lower states, in our DFT code (180 atoms): 36 s on one H200.", "HSE06 relaxation and single point, in our DFT code (180 atoms): 20 s on one H200.", "single points in r²SCAN, HSE06, DD-PBE0, HISS, with the search for lower states, in our DFT code (180 atoms): 120 s on one H200.", "single points in HSE06, with the search for lower states, in our DFT code (180 atoms): 35 s on one H200."]}